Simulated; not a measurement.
{"formula": "Fe3GaGe2", "space_group": "P6/mmm", "property": "magnetic moments under pressure", "method": {"name": "r²SCAN, from cells of slightly less and more volume with the shape and atoms relaxed, at 0 K", "program": "dft", "known_error": "In our tests of r²SCAN on three strongly magnetic metals, the net moment's fall with pressure was within 12% of the measured one in two of them, but three times too small in YFe₂, and in 29 crystals whose d ln m/d ln V was 1 or more, another meta-GGA found no magnetic order in half, and typically differed by a factor of two in the rest."}, "notes": ["The remaining notes are on the crystal's structure and ground state.", "r²SCAN puts the magnetic metals Cr, Fe and Co too low in energy beside many of their compounds, so one that has been made can seem unstable, most of all where that element is among its competing phases.", "r²SCAN can give a metal moments that are too large, or that the real one lacks, and can choose the wrong order."], "structure": {"cell": {"a": 4.986, "c": 4.05}, "sites": [["Fe", "3f", 0.5, 0, 0], ["Ga", "1a", 0, 0, 0], ["Ge", "2d", "1/3", "2/3", 0.5]], "relaxed_in": "r²SCAN", "starting_structure": "a calculated one, made by putting other elements into a structure from the Materials Project or the Crystallography Open Database and relaxing it with the learned potential PET-OMat"}, "values": {"log_moment_slope_with_log_volume": 1.2, "hydrostatic_bulk_modulus_GPa": 127}, "ground_state": {"method": "r²SCAN", "program": "dft", "energy_above_hull_meV_per_atom": 1, "magnetic_order": "antiferromagnetic"}, "notes_on_the_results": {"notes": ["With 2% less and more volume (steps of 0.02 in ln V), and the shape and atoms relaxed, in the same magnetic order, the pressure changes by +2.69 and −2.38 GPa, which is a bulk modulus of 127 GPa. Each 1% of volume changes a by 0.32% and c by 0.37%.", "The integral of the spin density's size, which is 1.26 μB per atom, changes by −2.35% when squeezed and by +2.46% when stretched, so d ln m/d ln V is 1.20."]}, "run_times": {"this_property": ["r²SCAN relaxation in a fixed cell, 7 runs (12 atoms, 600 k-points, spin-polarised, 1 step): 7 to 15 s each on 16 vCPUs (AMD EPYC), summing to 79 s."]}}